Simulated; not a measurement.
{"formula": "NiPtAs4", "space_group": "P2_1/c", "property": "band gap", "method": {"name": "HSE06, without phonons or spin–orbit coupling, but for the values that name the coupling", "program": "dft", "known_error": "In our tests HSE06 closed several narrow gaps, of up to 0.3 eV, and an optical one of 0.75 eV. A zero can also be false where the real crystal has a lower symmetry."}, "values": {"band_gap_eV": 0.0, "band_gap_with_spin_orbit_eV": 0.0}, "structure": {"cell": {"a": 5.885, "b": 5.89, "c": 5.895, "beta": 89.99}, "sites": [["Ni", "2a", 0, 0, 0], ["Pt", "2d", 0.5, 0, 0.5], ["As", "4e", 0.1109, 0.1246, 0.377], ["As", "4e", 0.3729, 0.6122, 0.3866]], "relaxed_in": "r²SCAN", "starting_structure": "a calculated one from the Alexandria database"}, "ground_state": {"method": "r²SCAN", "program": "dft", "energy_above_hull_meV_per_atom": 24, "band_gap_eV": 0.0, "band_gap_with_spin_orbit_eV": 0.0, "magnetic_order": "none"}, "notes_on_the_results": {"notes": ["The valence and conduction bands overlap, by at least 0.33 eV.", "When HSE06 is made self-consistent with spin–orbit coupling, any gap is still under 0.05 eV."]}, "run_times": {"this_property": ["HSE06 single point with band energies (12 atoms, 90 k-points, bands at 8 k-points): 59 s on 16 vCPUs (Intel Xeon).", "HSE06+SOC single point with band energies (12 atoms, 90 k-points, bands at 3 k-points): 6.3 min on 32 vCPUs (Intel Xeon).", "Together these used 3.6 vCPU-hours."]}}